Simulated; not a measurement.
{"formula": "MgAl2S4", "space_group": "Pnma", "property": "refractive index and optical absorption", "method": {"name": "r²SCAN by independent particles, moved to HSE06's gap, without excitons, local fields, phonons or spin–orbit coupling", "program": "our DFT code", "known_error": "In our tests on 54 crystals with direct gaps over 1.2 eV, it missed the refractive index measured below the gap by 3% on average, while Abbe numbers were about a quarter too high, and absorption near the edge was often only half the measured."}, "notes": ["Coordinates of k are in the reciprocal axes of the conventional cell.", "The remaining notes are on the crystal's structure and ground state.", "The gap in r²SCAN is typically 20 to 30% too narrow, by our tests."], "caution": "The crystal's structure or ground state is in some doubt; see the notes after the results.", "structure": {"cell": {"a": 12.549, "b": 7.232, "c": 5.926}, "sites": [["Mg", "4c", 0.2344, 0.25, 0.4975], ["Al", "4a", 0, 0, 0], ["Al", "4c", 0.4147, 0.25, 0.9099], ["S", "4c", 0.0738, 0.25, 0.7711], ["S", "4c", 0.4159, 0.25, 0.2866], ["S", "8d", 0.1581, 0.5047, 0.2393]], "relaxed_in": "r²SCAN", "starting_structure": "a measured one from the Crystallography Open Database"}, "values": {"refractive_index_at_long_wavelengths": 2.25, "electronic_permittivity": 5.04, "refractive_index_at_589_nm": 2.32, "refractive_index_at_589_nm_by_polarisation": {"along a": 2.28, "along b": 2.31, "along c": 2.36}, "birefringence_at_long_wavelengths": 0.067, "birefringence_at_589_nm": 0.076, "abbe_number": 25, "onset_of_direct_absorption_at_1_per_μm_eV": 4.6, "onset_above_band_gap_eV": 0.54, "onset_of_direct_absorption_at_10_per_μm_eV": 5.17, "direct_absorption_at_589_nm_per_μm": 0, "efficiency_of_an_ideal_solar_cell_0.5_μm_thick_by_direct_absorption_percent": 0.0}, "measured": ["The measured optical gap is 4.33 eV, at 13 K, by optical absorption, on a single crystal, taken here to be of the form with space group Pnma (Oh et al., Journal of Physics and Chemistry of Solids, 2000).", "A measured optical gap includes the effect of vibrations, which usually narrow it, by as much as 1 eV in the widest gaps. The exciton's binding lowers it too, and only some calculations include that. It can lie above a calculated one where the gap is indirect or forbidden, or where it is read from a Tauc plot, which depends on the kind of transition that is assumed."], "ground_state": {"method": "r²SCAN", "program": "our DFT code", "energy_above_hull_meV_per_atom": 0, "magnetic_order": "none"}, "notes_on_the_results": {"notes": ["Every transition is moved up by 0.53 eV, which makes the least direct gap 4.07 eV, as in HSE06. That is also its band gap, to within 0.02 eV.", "The transition across r²SCAN's least direct gap, at a point near k = (0, 0.19, 0), is forbidden or nearly so: its Kane energy 2|p|²/m is under 0.01 eV. The first transition at that point whose mean Kane energy is 1 eV or more lies 0.89 eV higher.", "Direct absorption that is under 1 per μm, but can still matter in a thick piece, begins at the least direct gap of 4.07 eV.", "Some polarisation reaches 1 per μm at 4.58 eV, and at 4.67 eV all of them do, a spread of 0.09 eV. By axis, it is first reached at 4.58 eV along a, 4.61 eV along b and 4.67 eV along c.", "Up to 11 eV, the mean ε₂, smoothed, has a peak of 11 at 7.2 eV.", "The onsets share the error of HSE06's gap. In our tests on crystals other than halides to which it gave 4 to 6 eV, HSE06 missed 14 measured band gaps by 0.4 eV on average, nearly always too narrow, and 28 edges of absorption by as much, either way.", "The remaining notes are on the crystal's structure and ground state.", "Only estimates put some other structures of this formula higher, so one may still be lower. They rest on stored DFT results in ABINIT's r²SCAN, shifted by a fit to the scale of our DFT code's r²SCAN. Only the shift depends on structures that a learned potential relaxed."]}, "run_times": {"this_property": ["Our DFT code, HSE06 single point with band energies (28 atoms, 18 k-points, bands at 4 k-points): 89 s on 16 vCPUs (AMD EPYC).", "Our DFT code, r²SCAN single point with independent-particle optics, 2 runs (28 atoms, 36 k-points): 20 s (1 k-point for the optics, 56 empty bands) and 7.0 min (105 empty bands) on 4 vCPUs (AMD EPYC).", "Together these used 53 vCPU-minutes."]}}